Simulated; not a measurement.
{"formula": "Al7BN8", "space_group": "Cm", "property": "a dopant's or impurity's charge states, levels and formation energy", "of": {"defect": "Si on N's site", "site": ["N", "2a", 0.4203, 0, 0.671]}, "series": ["Guests on N's site in Al7BN8 (Cm)", "Si on N's site in different crystals"], "results": {"r²SCAN": {"method": {"name": "r²SCAN supercell at one k-point, searched from several starting structures in PBEsol, corrected for its size, and set against HSE06's band edges, with the energies of the states that are stable or nearly so from a larger supercell of 240 atoms", "program": "VASP 6.6.1 for the supercells and the alignment of the band edges, and our DFT code for the host's permittivities, gap in HSE06 and competing phases, with our own scripts for the search, the relaxations and the size correction", "known_error": "As it's run here, 23 levels of single acceptors were 0.20 eV from measured ones on average, or 48% of their mean depth, and mostly too deep. It gave no value for 1 more, which may be the harder ones. The tests of the method as it's run here weren't blind: the calculation, and our rules for which values count, were refined after results on those cases had been seen, though nothing was fitted to them. With earlier builds and no larger supercell, a blind test missed our pass mark on 15 acceptors, whose depths were 0.20 eV from measured ones on average (75% of the mean depth), and mostly too large. Formation energies were checked only for 8 interstitial 3d metals in Si, and were 0.43 eV (16%) from measured ones on average, and mostly too low.", "formation_energies": "They are VASP's, all lowered by 0.17 eV, which is our DFT code's difference from it on single points at a charge of +3, each with its own elements. That is because VASP's PAW files here are lighter."}, "values": {"host_band_gap_in_HSE06_eV": 5.08, "stable_charges": [5, 4, 3, 0, -1], "further_charges_may_be_stable": true, "transition_levels": [{"charges": "+5/+4", "above_valence_band_eV": 1.96, "below_conduction_band_eV": 3.12}, {"charges": "+4/+3", "above_valence_band_eV": 2.22, "below_conduction_band_eV": 2.86}, {"charges": "+3/0", "above_valence_band_eV": 2.55, "below_conduction_band_eV": 2.54}, {"charges": "0/-1", "above_valence_band_eV": 3.25}], "formation_energy_with_fermi_level_at_valence_band_top_eV": {"+5": -6.21, "+4": -4.25, "+3": -2.03, "+2": 0.82, "+1": 3.16, "0": 5.61, "-1": 8.86}, "formation_energy_with_fermi_level_in_mid_gap_eV": 5.6, "growth_for_these_energies": {"favours_the_defect": "most", "chemical_potentials_from_elements_at_0_K_eV": {"Si": 0.0, "N": -2.69}, "in_equilibrium_with": ["the phases into which the crystal would decompose, in its place", "elemental Si", "solid SiB₃ from the Materials Project", "solid BN from the Materials Project"]}, "unpaired_electrons": {"+5": 0, "+4": 1, "+3": 0, "0": 1, "-1": 0}, "capture_of_a_carrier": {"charge_before": -1, "captures": "hole", "zero_phonon_line_eV": 3.25, "relaxation_energy_eV": 0.63, "mean_phonon_energy_meV": 84, "huang_rhys_factor": 7.5, "classical_barrier_to_nonradiative_capture_eV": 2.7, "emission_peak_if_radiative_eV": 2.61, "emission_width_at_300_K_eV": 0.56}}, "bader_charges": {"method": "Bader's partition of r²SCAN's density in our DFT code, on VASP's structures and spins, in units of e. They are usually much smaller than formal charges.", "by_the_cell's_charge": {"+5": {"guest": 1.62, "atom_that_it_replaces": -2.43, "nearest_neighbours": [{"element": "N", "count": 3, "mean_charge": -2.46, "in_the_perfect_crystal": -2.47}]}, "+4": {"guest": 0.87, "atom_that_it_replaces": -2.43, "nearest_neighbours": [{"element": "N", "count": 2, "mean_charge": -2.45, "in_the_perfect_crystal": -2.45}]}, "+3": {"guest": 0.19, "atom_that_it_replaces": -2.43, "nearest_neighbours": [{"element": "N", "count": 2, "mean_charge": -2.45, "in_the_perfect_crystal": -2.45}]}, "0": {"guest": -1.12, "atom_that_it_replaces": -2.43, "nearest_neighbours": [{"element": "Al", "count": 3, "mean_charge": 2.42, "in_the_perfect_crystal": 2.5}, {"element": "B", "count": 1, "mean_charge": 0.97, "in_the_perfect_crystal": 2.16}]}, "−1": {"guest": -1.67, "atom_that_it_replaces": -2.43, "nearest_neighbours": [{"element": "Al", "count": 3, "mean_charge": 2.42, "in_the_perfect_crystal": 2.5}, {"element": "B", "count": 1, "mean_charge": 0.95, "in_the_perfect_crystal": 2.16}]}}}, "second_code": {"method": "Our DFT code repeated the stable states in r²SCAN as single points on VASP's structures and spins, with its own PAW files and its own energies of the elements. It then searched each for a lower electronic state, with the spin free and the atoms held. The structures, the band edges, any change in a larger supercell and any hydrogen-like estimate are taken from the first calculation, so those aren't checked.", "levels_above_valence_band": {"(+5/+4)": {"VASP_eV": 1.96, "dft_eV": 2.02, "difference_as_percent_of_the_gap": 1.2}, "(+4/+3)": {"VASP_eV": 2.22, "dft_eV": 2.24, "difference_as_percent_of_the_gap": 0.3}, "(+3/0)": {"VASP_eV": 2.55, "dft_eV": 2.55, "difference_as_percent_of_the_gap": 0.1}, "(0/−1)": {"VASP_eV": 3.25, "dft_eV": 3.23, "difference_as_percent_of_the_gap": -0.4}}, "formation_energy_from_the_elements_in_mid_gap": {"VASP_eV": 8.46, "dft_eV": 8.29, "difference_as_percent": -2.0}, "search_by_charge": {"+5": "It found no state more than 0.05 eV lower.", "+4": "It found no state more than 0.05 eV lower.", "+3": "It found no state more than 0.05 eV lower.", "0": "It found no state more than 0.05 eV lower.", "−1": "It found no state more than 0.05 eV lower."}}, "g0w0": {"method": "Our DFT code ran G₀W₀ from r²SCAN, without spin–orbit coupling, on the host's own cell, with a k-mesh of 3×3×3, and on the defect's closed shells, with the supercell's 96 sites and one k-point. A closed shell's quasiparticle gives the level with the atoms held, and our own code corrects that for the cell's size, taking its charge as a point. VASP's energy of the relaxation that follows is added where an electron leaves, and subtracted where one arrives. A level that takes several electrons at once is the mean of its steps. These levels weren't converged in the cell's size or checked against measurements, and a d or f level can depend strongly on the functional from which G₀W₀ starts.", "host's_gap_eV": 5.84, "levels": {"(+5/+4)": {"r²SCAN's_level_as_percent_of_HSE06's_gap": 39, "G₀W₀'s_level_above_its_valence_band_eV": 2.29, "as_percent_of_its_gap": 39, "steps": [{"from_charge": 5, "to_charge": 4, "G₀W₀'s_level_with_the_atoms_held_eV": 3.45, "change_in_a_larger_supercell_eV": -0.12}]}, "(+4/+3)": {"r²SCAN's_level_as_percent_of_HSE06's_gap": 44, "G₀W₀'s_level_above_its_valence_band_eV": 2.37, "as_percent_of_its_gap": 41, "steps": [{"from_charge": 3, "to_charge": 4, "G₀W₀'s_level_with_the_atoms_held_eV": 1.56, "change_in_a_larger_supercell_eV": -0.1}]}, "(0/−1)": {"r²SCAN's_level_as_percent_of_HSE06's_gap": 64, "G₀W₀'s_level_above_its_valence_band_eV": 3.47, "as_percent_of_its_gap": 59, "steps": [{"from_charge": -1, "to_charge": 0, "G₀W₀'s_level_with_the_atoms_held_eV": 2.82, "r²SCAN's_relaxation_energy_eV": 0.63, "change_in_a_larger_supercell_eV": 0.02}]}}}}, "HSE06": {"method": {"name": "HSE06 supercell at one k-point, with the atoms relaxed from where r²SCAN left them after a search in PBEsol, and corrected for its size, with r²SCAN's changes of energy in a larger supercell of 240 atoms", "program": "Our DFT code, after the semilocal runs in VASP 6.6.1, with our own scripts for the search, the relaxations and the size correction", "known_error": "As it's run here, 22 levels of single acceptors were 0.12 eV from measured ones on average, or 29% of their mean depth. It gave no value for 2 more, which may be the harder ones. The tests of the method as it's run here weren't blind: the calculation, and our rules for which values count, were refined after results on those cases had been seen, though nothing was fitted to them."}, "values": {"host_band_gap_eV": 5.04, "stable_charges": [5, 4, 3, 0, -1], "further_charges_may_be_stable": true, "transition_levels": [{"charges": "+5/+4", "above_valence_band_eV": 1.99, "below_conduction_band_eV": 3.06}, {"charges": "+4/+3", "above_valence_band_eV": 2.06, "below_conduction_band_eV": 2.98}, {"charges": "+3/0", "above_valence_band_eV": 2.54, "below_conduction_band_eV": 2.5}, {"charges": "0/-1", "above_valence_band_eV": 3.07, "below_conduction_band_eV": 1.98}], "capture_of_a_carrier": {"charge_before": -1, "captures": "hole", "zero_phonon_line_eV": 3.07, "relaxation_energy_eV": 0.69, "mean_phonon_energy_meV": 85, "huang_rhys_factor": 8.1, "classical_barrier_to_nonradiative_capture_eV": 2.06, "emission_peak_if_radiative_eV": 2.38, "emission_width_at_300_K_eV": 0.59}}}, "DD-RSH-CAM": {"method": {"name": "DD-RSH-CAM supercell at one k-point, with the atoms relaxed from where r²SCAN left them after a search in PBEsol, and corrected for its size, with r²SCAN's changes of energy in a larger supercell of 240 atoms", "program": "Our DFT code, after the semilocal runs in VASP 6.6.1, with our own scripts for the search, the relaxations and the size correction", "known_error": "As it's run here, 20 levels of single acceptors were 0.53 eV from measured ones on average, or 122% of their mean depth, and mostly too deep. We count that as a miss. It gave no value for 4 more, which may be the harder ones. The tests of the method as it's run here weren't blind: the calculation, and our rules for which values count, were refined after results on those cases had been seen, though nothing was fitted to them."}, "values": {"host_band_gap_eV": 5.89, "stable_charges": [5, 4, 3, 0, -1], "further_charges_may_be_stable": true, "transition_levels": [{"charges": "+5/+4", "above_valence_band_eV": 2.58, "below_conduction_band_eV": 3.31}, {"charges": "+4/+3", "above_valence_band_eV": 2.65, "below_conduction_band_eV": 3.24}, {"charges": "+3/0", "above_valence_band_eV": 3.16, "below_conduction_band_eV": 2.73}, {"charges": "0/-1", "above_valence_band_eV": 3.63, "below_conduction_band_eV": 2.26}], "capture_of_a_carrier": {"charge_before": -1, "captures": "hole", "zero_phonon_line_eV": 3.63, "relaxation_energy_eV": 0.67, "mean_phonon_energy_meV": 86, "huang_rhys_factor": 7.8, "classical_barrier_to_nonradiative_capture_eV": 3.3, "emission_peak_if_radiative_eV": 2.97, "emission_width_at_300_K_eV": 0.58}}}}, "formation_energy_from_the_elements_in_mid_gap": {"about": "The guest comes from its element at 0 K, and any atom that it replaces returns to its own, so no compound limits their chemical potentials. The Fermi level is in the middle of HSE06's gap, and each method has its own lowest charge there. The elements have r²SCAN's structures and magnetic orders in each method, but for weak moments and moves worth under 0.05 eV, and any change that r²SCAN found in a larger supercell is added in each. Unless it's noted otherwise, the r²SCAN and rev-vdW-DF2 values are VASP's, shifted by our DFT code's difference from it on single points in r²SCAN. The HSE06 value comes from the same code and supercells as its levels, with no dispersion forces. The rev-vdW-DF2 value comes from single points in VASP on r²SCAN's structures and spins, at each charge within 0.5 eV of the lowest in r²SCAN. HSE06's and rev-vdW-DF2's formation energies haven't been checked against measurements. The charge in mid-gap is +3 in r²SCAN, +3 in HSE06, 0 in rev-vdW-DF2.", "r²SCAN": {"program": "VASP, shifted towards our DFT code", "charge": 3, "energy_eV": 8.29}, "HSE06": {"program": "our DFT code", "charge": 3, "energy_eV": 7.97, "by_charge_with_fermi_level_at_valence_band_top_eV": {"+5": -3.65, "+4": -1.66, "+3": 0.4, "0": 8.03, "−1": 11.1}}, "rev-vdW-DF2": {"program": "VASP, shifted towards our DFT code", "charge": 0, "energy_eV": 8.07}, "agreement": {"on_the_sign": "they agree", "spread_eV": 0.32, "spread_as_percent_of_the_mean_size": 4}}, "explaining_quantities": {"about": "These are for the first supercell, and the charges that came out stable, except those whose energy is only an estimate. Each functional relaxes from the last one's structure, and stops once it's predicted to gain under 8 meV more (16 in r²SCAN, after its first step), so distances may be a few hundredths of an Å off its own minimum, or still the last one's. One k-point can split bonds that should be equal, by as much as 6% for a soft centre in a narrow gap, and so a splitting of that size doesn't show a real distortion. A guest's move off its site may be false too. Orbitals are Kohn–Sham ones at the supercell's one k-point, which misses the band edges, and count from that functional's own valence-band top with no correction for the cell's charge, so they aren't transition levels. The nearest atoms needn't all be bonded.", "host_band_edges_on_r²SCAN's_structure_with_the_mean_potentials_aligned": {"r²SCAN": {"valence_band_top_eV": 0.0, "conduction_band_bottom_eV": 4.35}, "HSE06": {"valence_band_top_eV": -0.65, "conduction_band_bottom_eV": 4.43}}, "host_static_permittivity_in_r²SCAN_principal_values": [8.9, 9.5, 9.6], "r²SCAN": {"moments_and_shares": "within VASP's atomic spheres", "nearest_atoms_of_the_replaced_atom_Å": {"B": [1.63], "Al": [1.89, 1.91, 1.91]}, "by_charge": {"+5": {"nearest_atoms_Å": {"N": [1.9], "Al": [2.41]}, "guest_off_its_site_Å": 1.56, "largest_move_of_a_host_atom_Å": 2.03, "the_cell's_moment_μB": 0, "highest_filled_orbital": {"eV": -0.13, "percent_on_the_guest": 0}, "lowest_empty_orbital": {"eV": 3.71, "percent_on_the_guest": 20}}, "+4": {"nearest_atoms_Å": {"N": [1.82, 2.35], "Al": [2.49]}, "guest_off_its_site_Å": 1.41, "largest_move_of_a_host_atom_Å": 1.9, "the_cell's_moment_μB": 1, "moment_on_the_guest_μB": 0.16, "highest_filled_orbital": {"eV": 2.19, "percent_on_the_guest": 30}, "lowest_empty_orbital": {"eV": 3.56, "percent_on_the_guest": 32}}, "+3": {"nearest_atoms_Å": {"N": [1.87], "Al": [2.33, 2.58]}, "guest_off_its_site_Å": 1.3, "largest_move_of_a_host_atom_Å": 1.81, "the_cell's_moment_μB": 0, "highest_filled_orbital": {"eV": 2.41, "percent_on_the_guest": 35}, "lowest_empty_orbital": {"eV": 4.09, "percent_on_the_guest": 17}}, "0": {"nearest_atoms_Å": {"B": [1.93], "Al": [2.21, 2.25, 2.26]}, "guest_off_its_site_Å": 0.07, "largest_move_of_a_host_atom_Å": 0.35, "the_cell's_moment_μB": 1, "moment_on_the_guest_μB": 0.23, "highest_filled_orbital": {"eV": 1.76, "percent_on_the_guest": 39}, "lowest_empty_orbital": {"eV": 2.71, "percent_on_the_guest": 40}}, "-1": {"nearest_atoms_Å": {"B": [1.94], "Al": [2.19, 2.2, 2.2]}, "guest_off_its_site_Å": 0.03, "largest_move_of_a_host_atom_Å": 0.31, "the_cell's_moment_μB": 0, "highest_filled_orbital": {"eV": 2.26, "percent_on_the_guest": 38}, "lowest_empty_orbital": {"eV": 4.94, "percent_on_the_guest": 0}}}}, "HSE06": {"moments_and_shares": "Hirshfeld's and Voronoi's, in our DFT code", "nearest_atoms_of_the_replaced_atom_Å": {"B": [1.63], "Al": [1.89, 1.91, 1.91]}, "by_charge": {"+5": {"nearest_atoms_Å": {"N": [1.9], "Al": [2.4]}, "guest_off_its_site_Å": 1.57, "largest_move_of_a_host_atom_Å": 2.03, "the_cell's_moment_μB": 0, "highest_filled_orbital": {"eV": -0.15, "percent_on_the_guest": 1}, "lowest_empty_orbital": {"eV": 4.58, "percent_on_the_guest": 24}}, "+4": {"nearest_atoms_Å": {"N": [1.81, 2.37], "Al": [2.5]}, "guest_off_its_site_Å": 1.4, "largest_move_of_a_host_atom_Å": 1.9, "the_cell's_moment_μB": 1, "moment_on_the_guest_μB": 0.35, "highest_filled_orbital": {"eV": 2.47, "percent_on_the_guest": 34}, "lowest_empty_orbital": {"eV": 4.26, "percent_on_the_guest": 31}}, "+3": {"nearest_atoms_Å": {"N": [1.87], "Al": [2.35, 2.57]}, "guest_off_its_site_Å": 1.3, "largest_move_of_a_host_atom_Å": 1.81, "the_cell's_moment_μB": 0, "highest_filled_orbital": {"eV": 2.61, "percent_on_the_guest": 35}, "lowest_empty_orbital": {"eV": 4.9, "percent_on_the_guest": 21}}, "0": {"nearest_atoms_Å": {"B": [1.94], "Al": [2.23, 2.26, 2.27]}, "guest_off_its_site_Å": 0.07, "largest_move_of_a_host_atom_Å": 0.36, "the_cell's_moment_μB": 1, "moment_on_the_guest_μB": 0.4, "highest_filled_orbital": {"eV": 1.94, "percent_on_the_guest": 38}, "lowest_empty_orbital": {"eV": 3.44, "percent_on_the_guest": 38}}, "-1": {"nearest_atoms_Å": {"B": [1.96], "Al": [2.19, 2.2, 2.21]}, "guest_off_its_site_Å": 0.02, "largest_move_of_a_host_atom_Å": 0.32, "the_cell's_moment_μB": 0, "highest_filled_orbital": {"eV": 2.36, "percent_on_the_guest": 37}, "lowest_empty_orbital": {"eV": 5.62, "percent_on_the_guest": 1}}}}, "DD-RSH-CAM": {"moments_and_shares": "Hirshfeld's and Voronoi's, in our DFT code", "nearest_atoms_of_the_replaced_atom_Å": {"B": [1.63], "Al": [1.89, 1.91, 1.91]}, "by_charge": {"+5": {"nearest_atoms_Å": {"N": [1.89], "Al": [2.4]}, "guest_off_its_site_Å": 1.58, "largest_move_of_a_host_atom_Å": 2.04, "the_cell's_moment_μB": 0, "highest_filled_orbital": {"eV": -0.08, "percent_on_the_guest": 24}, "lowest_empty_orbital": {"eV": 5.55, "percent_on_the_guest": 23}}, "+4": {"nearest_atoms_Å": {"N": [2.39], "Al": [2.51]}, "guest_off_its_site_Å": 1.41, "largest_move_of_a_host_atom_Å": 1.91, "the_cell's_moment_μB": 1, "moment_on_the_guest_μB": 0.35, "highest_filled_orbital": {"eV": 2.66, "percent_on_the_guest": 34}, "lowest_empty_orbital": {"eV": 5.2, "percent_on_the_guest": 31}}, "+3": {"nearest_atoms_Å": {"Al": [2.35, 2.57]}, "guest_off_its_site_Å": 1.32, "largest_move_of_a_host_atom_Å": 1.81, "the_cell's_moment_μB": 0, "highest_filled_orbital": {"eV": 2.85, "percent_on_the_guest": 35}, "lowest_empty_orbital": {"eV": 5.87, "percent_on_the_guest": 22}}, "0": {"nearest_atoms_Å": {"B": [1.94], "Al": [2.23, 2.26, 2.28]}, "guest_off_its_site_Å": 0.07, "largest_move_of_a_host_atom_Å": 0.37, "the_cell's_moment_μB": 1, "moment_on_the_guest_μB": 0.41, "highest_filled_orbital": {"eV": 2.12, "percent_on_the_guest": 38}, "lowest_empty_orbital": {"eV": 4.36, "percent_on_the_guest": 38}}, "-1": {"nearest_atoms_Å": {"B": [1.96], "Al": [2.2, 2.21, 2.21]}, "guest_off_its_site_Å": 0.02, "largest_move_of_a_host_atom_Å": 0.32, "the_cell's_moment_μB": 0, "highest_filled_orbital": {"eV": 2.59, "percent_on_the_guest": 38}, "lowest_empty_orbital": {"eV": 6.51, "percent_on_the_guest": 1}}}}}, "structure": {"host": {"relaxed_in": "r²SCAN", "relaxed_by": "our DFT code", "cell": {"a": 9.766, "b": 6.092, "c": 7.183, "beta": 132.7}, "sites": [["Al", "2a", 0, 0, 0], ["Al", "2a", 0.0951, 0, 0.6771], ["Al", "2a", 0.5158, 0, 0.004], ["Al", "4b", 0.2637, 0.2519, 0.5113], ["Al", "4b", 0.3422, 0.2447, 0.1726], ["B", "2a", 0.5887, 0, 0.6741], ["N", "2a", 0.3234, 0, 0.0039], ["N", "2a", 0.4203, 0, 0.671], ["N", "2a", 0.7938, 0, 0.9766], ["N", "2a", 0.9055, 0, 0.6749], ["N", "4b", 0.0727, 0.2707, 0.5221], ["N", "4b", 0.1504, 0.2458, 0.1743]], "starting_structure": "an ordered model of a disordered alloy, made by putting other elements into a structure from the Materials Project or the Crystallography Open Database and relaxing it with the learned potential PET-OMat"}, "defect_in_r²SCAN": {"supercell_vectors_Å": [[9.766, 0.0, 0.005], [4.883, -9.137, 0.003], [-0.018, 0.0, -10.558]], "the_16_nearest_atoms_from_the_guest_by_charge_Å": {"+5": [["N", 0.49, 0.29, -1.69], ["N", -1.75, 0.28, -0.19], ["N", 0.4, 1.72, 0.71], ["Al", -1.06, 2.07, -0.61], ["Al", -0.21, -2.76, -0.04], ["Al", -2.52, -1.07, 0.87], ["Al", -0.16, -1.13, 2.67], ["N", 2.93, 0.06, 0.06], ["Al", -0.2, -1.19, -2.73], ["Al", 2.37, 1.61, 0.88], ["Al", 2.39, 0.27, -1.81], ["Al", -0.24, 1.91, 2.52], ["B", 2.8, -1.23, 0.86], ["N", 0.41, -2.65, -1.75], ["Al", -2.6, 0.28, -1.9], ["Al", 0.11, 1.82, -2.8]], "+4": [["N", -1.72, 0.52, -0.16], ["N", 0.54, 0.54, -1.66], ["N", 0.47, 2.17, 0.77], ["Al", -0.94, 2.25, -0.49], ["Al", -0.17, -2.5, -0.13], ["Al", -0.07, -0.79, 2.6], ["Al", -2.48, -0.84, 0.87], ["Al", -0.13, -0.96, -2.72], ["N", 2.98, 0.34, 0.07], ["Al", 2.44, 0.52, -1.8], ["N", 0.49, -2.46, -1.84], ["B", 2.85, -0.96, 0.86], ["Al", 2.36, 1.9, 0.87], ["Al", -2.53, 0.52, -1.88], ["N", -2.04, -2.55, 0.1], ["N", -1.92, -0.83, 2.61]], "+3": [["N", -1.71, 0.72, -0.15], ["N", 0.57, 0.74, -1.62], ["Al", -0.17, -2.32, -0.21], ["Al", -0.86, 2.4, -0.39], ["Al", 0.0, -0.53, 2.53], ["Al", -2.45, -0.67, 0.84], ["N", 0.52, 2.54, 0.83], ["Al", -0.09, -0.77, -2.69], ["N", 0.55, -2.32, -1.9], ["N", 3.02, 0.56, 0.07], ["B", 2.86, -0.74, 0.85], ["Al", 2.46, 0.73, -1.79], ["N", -2.05, -2.4, 0.07], ["Al", -2.48, 0.72, -1.88], ["N", -1.88, -0.63, 2.58], ["Al", 2.35, 2.12, 0.86]], "0": [["B", 1.93, 0.02, 0.05], ["Al", -0.94, -1.77, -0.91], ["Al", -0.96, 1.85, -0.84], ["Al", -0.87, 0.09, 2.08], ["N", 2.28, 0.03, 1.7], ["N", 2.36, -1.41, -0.74], ["N", 2.34, 1.45, -0.74], ["N", -0.23, 1.56, -2.55], ["N", -0.22, -1.54, -2.62], ["N", -0.17, -3.11, 0.07], ["Al", -3.12, 0.02, 0.09], ["N", -0.22, -1.5, 2.75], ["N", -0.17, 3.19, 0.09], ["N", -0.21, 1.63, 2.81], ["N", -2.69, 0.04, 1.89], ["N", -2.8, -1.71, -0.77]], "-1": [["B", 1.94, 0.0, 0.01], ["Al", -0.81, 0.0, 2.04], ["Al", -0.89, 1.77, -0.95], ["Al", -0.89, -1.77, -0.94], ["N", 2.33, 0.0, 1.67], ["N", 2.39, 1.43, -0.79], ["N", 2.4, -1.44, -0.79], ["Al", -3.02, 0.0, 0.04], ["N", -0.19, -1.58, -2.67], ["N", -0.19, 1.58, -2.67], ["N", -0.14, -3.15, 0.02], ["N", -0.14, 3.15, 0.02], ["N", -0.18, -1.58, 2.78], ["N", -0.18, 1.58, 2.78], ["N", -2.66, 0.0, 1.87], ["N", -2.75, 1.75, -0.82]]}}}, "notes": {"on all the methods": ["Charges from +5 to −1 were calculated, in a supercell of 96 atoms whose images lie 9.8 Å apart. There, at one mean-value k-point, away from Γ, VASP relaxed 269 defect structures with PBEsol, and then, with r²SCAN, the best at each charge that the defect held. A relaxation stops, often at its first step in the second functional, once it is predicted to gain under 4 meV more in the first or 8 meV in the second (16 after its first step), and that gain is counted. One that runs out of steps may have up to 50 meV left. The size correction (after Kumagai and Oba) uses a static permittivity of 8.9 to 9.6 by axis. Of the structures in PBEsol, 64 began from random distortions on the reported site, at charges of +5, +4, +2, +1, 0 and −1. Where PBEsol left other forms near the best there, the lowest few were relaxed in r²SCAN too. Last, 13 in PBEsol began from the best structure of a nearby charge, which led to a lower state at a charge of +3. That stage, with its finds carried to nearby charges, lowered the first supercell's own state by 0.78 eV at +3. Since the first supercell's size can decide between close structures, one more of them, at a charge of +5, was relaxed in r²SCAN in a larger one too. No clearly lower state came of that. Each of three sites of N had its own search through the charges. The numbers here are for the site N2, on which the defect costs least in r²SCAN, to within 0.05 eV, at a charge of 0. Of the six sites that N has, only three were calculated.", "The levels on the other sites are only for information, and are from r²SCAN's energies in the first supercell, counted from HSE06's valence-band top. On N4 it costs 0.99 eV more in mid-gap, and has (+3/+1) at 2.45 eV; (+1/0) at 3.66 eV; (0/−1) at 4.10 eV.", "No charge more positive than +5 was calculated, though it may reach one, so a level may be missing, and the formation energy too high.", "Only the nearest neighbours are listed, so longer bonds may be left out.", "An element's sites are numbered in the order in which the structure lists them.", "Every value leaves out spin–orbit coupling, which in r²SCAN hardly changes the host's gap.", "The host was relaxed with its symmetry kept. On a coarser k-mesh that both codes took, VASP's gap with the supercell's PAW files differs from our DFT code's in HSE06 by −0.005 eV (−0.1%), and in DD-RSH-CAM by −0.019 eV (−0.3%).", "DD-RSH-CAM's share of exact exchange comes from the electronic permittivity in r²SCAN, and wasn't made self-consistent. Fitted to the screening in the random-phase approximation on r²SCAN's bands, its inverse range is 1.45 Å⁻¹.", "The search can still miss a lower structure. In 91 settled defects of a random sample, twelve further random starting structures at each charge that they held lowered the least energy at some Fermi level by over 0.1 eV in 11, in r²SCAN's first supercell. The median of those falls was 0.4 eV (17% of the gap), and the largest 1.9 eV. Counting unstable charges too, 27 of 424 states fell by over 0.1 eV. This record's values include no such further random structures.", "To scale any error here, 0.1 eV is 2% of this crystal's gap in HSE06. The tests and other runs of ours that the methods' notes cite mostly used earlier builds of the programs."], "on r²SCAN": ["Aligned by the mean electrostatic potential, HSE06's valence-band top lies 0.65 eV below r²SCAN's, and its conduction-band bottom 0.08 eV above r²SCAN's, whose gap is 4.35 eV with the supercell's settings. Unless it is said below, a deep level stays put while those edges move, so its depth changes by that edge's shift.", "With r²SCAN, VASP also relaxed the states that are stable or nearly so in a larger supercell, of 240 atoms whose images lie 14.4 Å apart, and corrected them likewise. That changed their energies by −0.21 eV at +5, −0.33 eV at +4, −0.43 eV at +3, −0.09 eV at +2, −0.07 eV at +1, −0.06 eV at 0 and −0.05 eV at −1. The results include those changes, while the structures and the relaxation that follows a capture are the first cell's. Any other charge takes the change of the nearest one that was repeated. Counting from the valence-band top, the first cell alone gave (+5/+4) at 2.08 eV; (+4/+3) at 2.33 eV; (+3/+1) at 2.41 eV; (+1/0) at 2.45 eV; (0/−1) at 3.23 eV. A still larger cell might move (+5/+4), (+4/+3) and (+3/0) by up to as much again, either way.", "The level (+3/0) takes more than one electron at once (negative U), and there the charge +2 lies 0.30 eV higher and +1 lies 0.09 eV higher.", "At a charge of −1, it has 1 B at 1.94 Å and 3 Al at 2.20 Å, where N had 1 B at 1.63 Å and 3 Al at 1.90 Å. At a charge of 0, with one unpaired electron and 41% of the atoms' spin on one Si, it has 1 B at 1.93 Å and 3 Al at 2.21 to 2.26 Å, where N had 1 B at 1.63 Å and 3 Al at 1.90 Å. At a charge of +3, it has 2 N at 1.87 Å, where N had 1 B at 1.63 Å and 3 Al at 1.90 Å (of which 3 Al are now 2.33 to 2.59 Å away and 1 B is now 3.07 Å away), and lies 1.3 Å off the site, and one Al atom has moved 1.8 Å away from the defect's site. At a charge of +4, with one unpaired electron and 34% of the atoms' spin on one Si, it has 2 N at 1.81 Å, where N had 1 B at 1.63 Å and 3 Al at 1.90 Å (of which 3 Al are now 2.49 to 2.72 Å away and 1 B is now 3.13 Å away), and lies 1.4 Å off the site, and one Al atom has moved 1.9 Å away from the defect's site.", "These energies put the crystal 135 meV per atom above its competing phases of other formulas, so it is taken as level with them, which narrows the chemical potentials' range or fixes them.", "At a charge of −1 the defect can capture a hole from the valence-band top, which frees 3.25 eV. The atoms then move, by 1.1 amu^½ Å in mass-weighted distance, and give 0.63 eV to phonons, so the emission peaks at 2.61 eV. Of that relaxation, 0.24 eV is the correction for the cell's size, mostly for the ions' polarisation beyond it. The motion and its forces are only those within the cell. By the forces that set off that motion, the phonons' mean energy is 84 meV, and so the Huang–Rhys factor is 7.5. That makes the band 0.54 eV wide at half its height in the cold, and 0.56 eV at 300 K. The two states' parabolas cross 2.7 eV up, which is the classical barrier to capture without light. Any error in HSE06's gap passes into these energies. Stiff modes rule the phonons' mean energy, so the Huang–Rhys factor is a lower bound. In our tests of an earlier version of this method in GaN, emission peaks were 0.15 to 0.9 eV too low, or 4 to 26% of its gap.", "At a charge of +5 the correction for the cell's size is 4.9 eV. It takes the charge as a point, and hasn't been tested here at so high a charge, so what rests on that state is less sure than usual.", "N₂ is taken as no richer than at 1000 K and 1 bar, and all else is at 0 K. With the Fermi level less than 1.24 eV above the valence-band top its energy is below zero, so it would form until it had pushed the Fermi level back. No growth is in equilibrium with so unstable a crystal. ", "The size correction reaches 4.9 eV in the first supercell, so the energy at a charge of +5, +4 and +3 is less sure. HSE06 often makes so wide a gap too narrow, by a few tenths of an eV or, in the widest, by over 2 eV, so levels may lie further from one edge or both than is given, and one just inside the true gap may be missed. The edges' error also passes into the formation energies of charged states, and of those with a shallow or localised carrier.", "The chemical potentials rest on energies at 0 K in r²SCAN, by our DFT code, of the elements, the host and any competing phases, each relaxed within its symmetry and searched for lower magnetic states in small cells. Those phases were picked from lists of known and predicted crystals by earlier calculations and learned potentials' estimates, so one may have been missed. Unmeasured cells that seem to be only the host with a little of the guest weren't counted."], "on HSE06": ["Our DFT code then relaxed the perfect cell and seven of the defect's structures in HSE06, on the same lattice. The perfect cell's atoms moved by up to 0.01 Å, which gained 0.01 eV, and the defect's structures were given the same moves beforehand. The valence-band top and the gap of 5.04 eV are HSE06's by our DFT code for the crystal's own cell, whose atoms were relaxed likewise, but on a k-mesh and with its symmetry kept. That narrowed the gap by 0.04 eV.", "At each structure's end our DFT code searched for a lower electronic state, with the net spin free. The atoms were held in that search, so it can miss a state that is lower only once they have moved. For the states that count it found none more than 0.03 eV lower.", "With r²SCAN, VASP also relaxed the states that are stable or nearly so in a larger supercell, of 240 atoms whose images lie 14.4 Å apart, and corrected them likewise. That changed their energies by −0.21 eV at +5, −0.33 eV at +4, −0.43 eV at +3, −0.09 eV at +2, −0.07 eV at +1, −0.06 eV at 0 and −0.05 eV at −1. HSE06 wasn't run in that cell, and its energies at those charges are given the same changes. A still larger cell might move a level by up to as much again, either way. Any other charge takes the change of the nearest one that was repeated.", "As the Fermi level rises through the gap, the defect's charge goes from +5 to +4, then +3, then 0, then −1. (+5/+4) lies 1.99 eV above the valence-band top and 3.06 eV below the conduction-band bottom. (+4/+3) lies 2.06 eV above the valence-band top and 2.98 eV below the conduction-band bottom. (+3/0) lies 2.54 eV above the valence-band top and 2.50 eV below the conduction-band bottom. It takes more than one electron at once (negative U), and there the charge +2 lies 0.47 eV higher and +1 lies 0.23 eV higher. (0/−1) lies 3.07 eV above the valence-band top and 1.98 eV below the conduction-band bottom.", "Counting from the valence-band top, the study from r²SCAN's energies, in HSE06's gap of 5.08 eV on r²SCAN's structure, has (+5/+4) at 1.96 eV; (+4/+3) at 2.22 eV; (+3/0) at 2.55 eV; (0/−1) at 3.25 eV.", "At a charge of −1, it has 1 B at 1.96 Å and 3 Al at 2.20 Å, where N had 1 B at 1.63 Å and 3 Al at 1.90 Å. At a charge of 0, with one unpaired electron and 40% of the atoms' spin on one Si, it has 1 B at 1.94 Å and 3 Al at 2.23 to 2.27 Å, where N had 1 B at 1.63 Å and 3 Al at 1.90 Å. At a charge of +4, with one unpaired electron and 35% of the atoms' spin on one Si, it has 2 N at 1.80 Å, where N had 1 B at 1.63 Å and 3 Al at 1.90 Å (of which 3 Al are now 2.50 to 2.73 Å away and 1 B is now 3.12 Å away), and lies 1.4 Å off the site, and one Al atom has moved 1.9 Å away from the defect's site.", "The defect's own relaxation in HSE06 gained 0.01 eV at +5, 0.02 eV at +4, 0.03 eV at +3, 0.02 eV at +2, 0.01 eV at +1, 0.02 eV at 0 and 0.01 eV at −1.", "At a charge of −1 the defect can capture a hole from the valence-band top, which frees 3.07 eV. The atoms then move, by 1.2 amu^½ Å in mass-weighted distance, and give 0.69 eV to phonons, so the emission peaks at 2.38 eV. Of that relaxation, 0.24 eV is the correction for the cell's size, mostly for the ions' polarisation beyond it. The motion and its forces are only those within the cell. By the forces that set off that motion, the phonons' mean energy is 85 meV, and so the Huang–Rhys factor is 8.1. That makes the band 0.57 eV wide at half its height in the cold, and 0.59 eV at 300 K. The two states' parabolas cross 2.1 eV up, which is the classical barrier to capture without light. Any error in HSE06's gap passes into these energies. Stiff modes rule the phonons' mean energy, so the Huang–Rhys factor is a lower bound. This hybrid's light, as it's calculated here, wasn't checked against measurement.", "At a charge of +5 the correction for the cell's size is 4.2 eV. It takes the charge as a point, and hasn't been tested here at so high a charge, so what rests on that state is less sure than usual.", "The charge +4 is stable by only 0.04 eV, which is within this method's error, so it may not be stable at all. HSE06 often makes so wide a gap too narrow, by a few tenths of an eV or, in the widest, by over 2 eV, so levels may lie further from one edge or both than is given, and one just inside the true gap may be missed."], "on DD-RSH-CAM": ["Our DFT code then relaxed the perfect cell and seven of the defect's structures in DD-RSH-CAM, on the same lattice. The perfect cell's atoms hardly moved. The valence-band top and the gap of 5.89 eV are DD-RSH-CAM's by our DFT code for the crystal's own cell, whose atoms were relaxed likewise, but on a k-mesh and with its symmetry kept. That hardly changed the gap. DD-RSH-CAM's share of exact exchange falls from 100% at short range to 23% at long range, which is the inverse of the crystal's electronic permittivity, and is half way between at 0.3 Å.", "At each structure's end our DFT code searched for a lower electronic state, with the net spin free. The atoms were held in that search, so it can miss a state that is lower only once they have moved. For the states that count it found none more than 0.03 eV lower.", "With r²SCAN, VASP also relaxed the states that are stable or nearly so in a larger supercell, of 240 atoms whose images lie 14.4 Å apart, and corrected them likewise. That changed their energies by −0.21 eV at +5, −0.33 eV at +4, −0.43 eV at +3, −0.09 eV at +2, −0.07 eV at +1, −0.06 eV at 0 and −0.05 eV at −1. DD-RSH-CAM wasn't run in that cell, and its energies at those charges are given the same changes. A still larger cell might move a level by up to as much again, either way. Any other charge takes the change of the nearest one that was repeated.", "As the Fermi level rises through the gap, the defect's charge goes from +5 to +4, then +3, then 0, then −1. (+5/+4) lies 2.58 eV above the valence-band top and 3.31 eV below the conduction-band bottom. (+4/+3) lies 2.65 eV above the valence-band top and 3.24 eV below the conduction-band bottom. (+3/0) lies 3.16 eV above the valence-band top and 2.73 eV below the conduction-band bottom. It takes more than one electron at once (negative U), and there the charge +2 lies 0.55 eV higher and +1 lies 0.29 eV higher. (0/−1) lies 3.63 eV above the valence-band top and 2.26 eV below the conduction-band bottom.", "Counting from the valence-band top, the study from r²SCAN's energies, in HSE06's gap of 5.1 eV, has (+5/+4) at 1.96 eV; (+4/+3) at 2.22 eV; (+3/0) at 2.55 eV; (0/−1) at 3.25 eV.", "At a charge of −1, it has 1 B at 1.96 Å and 3 Al at 2.21 Å, where N had 1 B at 1.63 Å and 3 Al at 1.90 Å. At a charge of 0, with one unpaired electron and 41% of the atoms' spin on one Si, it has 1 B at 1.94 Å and 3 Al at 2.23 to 2.28 Å, where N had 1 B at 1.63 Å and 3 Al at 1.90 Å. At a charge of +4, with one unpaired electron and 35% of the atoms' spin on one Si, it has 2 N at 1.79 Å, where N had 1 B at 1.63 Å and 3 Al at 1.90 Å (of which 3 Al are now 2.51 to 2.77 Å away and 1 B is now 3.15 Å away), and lies 1.4 Å off the site, and one Al atom has moved 1.9 Å away from the defect's site.", "The defect's own relaxation in DD-RSH-CAM gained 0.03 eV at +5, 0.05 eV at +4, 0.05 eV at +3, 0.04 eV at +2, 0.02 eV at +1, 0.02 eV at 0 and 0.01 eV at −1.", "At a charge of −1 the defect can capture a hole from the valence-band top, which frees 3.63 eV. The atoms then move, by 1.1 amu^½ Å in mass-weighted distance, and give 0.67 eV to phonons, so the emission peaks at 2.97 eV. Of that relaxation, 0.24 eV is the correction for the cell's size, mostly for the ions' polarisation beyond it. The motion and its forces are only those within the cell. By the forces that set off that motion, the phonons' mean energy is 86 meV, and so the Huang–Rhys factor is 7.8. That makes the band 0.56 eV wide at half its height in the cold, and 0.58 eV at 300 K. The two states' parabolas cross 3.3 eV up, which is the classical barrier to capture without light. Any error in DD-RSH-CAM's gap passes into these energies. Stiff modes rule the phonons' mean energy, so the Huang–Rhys factor is a lower bound. This hybrid's light, as it's calculated here, wasn't checked against measurement.", "At a charge of +5 the correction for the cell's size is 4.2 eV. It takes the charge as a point, and hasn't been tested here at so high a charge, so what rests on that state is less sure than usual.", "The charge +4 is stable by only 0.03 eV, which is within this method's error, so it may not be stable at all."]}, "run_times": ["HSE06 single point, with a search for lower states, in our DFT code, 2 runs (96 atoms): 156 to 796 s each on 8 vCPUs (AMD EPYC, Intel Xeon).", "HSE06 relaxation, with a search for lower states, in our DFT code, 9 runs (96 atoms): 151 to 1,379 s each on 8 vCPUs (AMD EPYC, Intel Xeon).", "HSE06 band edges of the host in our DFT code (16 atoms): 18 s on 16 vCPUs (AMD EPYC).", "HSE06 relaxation of the host's own cell in our DFT code (16 atoms): 50 s on 8 vCPUs (AMD EPYC).", "HSE06 band edges of the host in our DFT code (16 atoms): 128 s on 8 vCPUs (Intel Xeon).", "DD-RSH-CAM single point, with a search for lower states, in our DFT code, 2 runs (96 atoms): 243 to 1,802 s each on 8 vCPUs (AMD EPYC, Intel Xeon).", "DD-RSH-CAM relaxation, with a search for lower states, in our DFT code, 9 runs (96 atoms): 151 to 4,135 s each on 8 vCPUs (AMD EPYC, Intel Xeon).", "DD-RSH-CAM band edges of the host in our DFT code (16 atoms): 27 s on 16 vCPUs (AMD EPYC).", "DD-RSH-CAM relaxation of the host's own cell in our DFT code (16 atoms): 93 s on 8 vCPUs (AMD EPYC).", "DD-RSH-CAM band edges of the host in our DFT code (16 atoms): 83 s on 8 vCPUs (AMD EPYC).", "HSE06 single point of a reference in our DFT code, 2 runs (2 atoms): 8 to 13 s each on 8 vCPUs (AMD EPYC).", "r²SCAN single point, with a search for lower states, in our DFT code, 6 runs (96 atoms): 30 to 348 s each on 8 vCPUs (AMD EPYC, Intel Xeon).", "r²SCAN single point of a reference in our DFT code, 2 runs (2 atoms): 3 s each on 8 vCPUs (AMD EPYC).", "G₀W₀ of the host in our DFT code (16 atoms): 20 s on 16 vCPUs (AMD EPYC).", "G₀W₀ of a doped supercell in our DFT code, 3 runs (96 atoms): 45 to 47 s each on 16 vCPUs (AMD EPYC)."]}